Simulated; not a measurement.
{"formula": "NiScGaO4", "space_group": "Imma", "property": "lattice thermal conductivity", "of": {"temperature_K": 600}, "method": {"name": "the phonons' Boltzmann equation with three-phonon, four-phonon and isotope scattering but none by spins, and wave-like tunnelling between branches, on forces from r²SCAN+U", "program": "The DFT code, phono3py 4.13 and FourPhonon 1.3, with our own scripts for the force constants", "known_error": "In our test of r²SCAN near 300 K on 44 crystals that are bonded in three dimensions, it lay typically 13% above single crystals' measured values and 50% above polycrystals', and one in ten was off by a factor of 2. None of those was a metal or a magnet, or held hydrogen."}, "notes": ["The conductivity is a mean over directions, for the perfect lattice as it is at 0 K, whether or not that survives to this temperature.", "The force constants were fitted to the forces in 50 randomly displaced supercells, with Born charges found by perturbation theory with PBEsol+U, on the crystal as relaxed in that, with a U of 6.2 eV on Ni.", "The forces are those of the antiferromagnetic state that was calculated, at 0 K. Heat that the spins carry is left out, and so is their scattering of phonons. That scattering would lower the lattice's part, above all where the spins are disordered. In our test at 300 K, MnF₂, MnO and MnTe, and NiO and Fe₂O₃ with a U, came out at 0.7 to 1.4 times their measured conductivities, but Cr₂O₃ at 3.4 times.", "The strongest bonds set the cubic forces' share, which says little of a loosely held atom.", "The carriers' medians are weighted by the heat that each mode carries, and that of the free path needn't be the product of the other two. These medians follow whichever modes still carry the heat, so more scattering can raise them.", "Branches are counted from the lowest at each wavevector.", "The phonons' mesh has 630 wavevectors, and a listed mode's share of the heat is that of all its equivalent wavevectors together. The modes nearest Γ also stand for the longer waves that the mesh misses, so their shares, and those of the lowest frequencies, depend on the mesh.", "Tunnelling between branches is in the conductivity, and is left out of the shares of the heat and of the medians.", "The crystal is taken as perfectly ordered, and any mixing of its elements on one kind of site, as in a solid solution, would usually lower the conductivity, and greatly if their masses differ widely.", "An element's sites are numbered in the order in which the structure lists them.", "The heat capacity and the diffusivity too are the vibrations' alone.", "Wavevectors q are in the reciprocal axes of the conventional cell.", "The remaining notes are on the crystal's structure and ground state.", "In our tests on oxides of divalent Mn or Ni, the gap in r²SCAN with a U was mostly too narrow, by up to 1.8 eV.", "r²SCAN+U can choose the wrong magnetic order, or give one to a crystal that really has none."], "values": {"conductivity_W_per_m_K": 13, "conductivity_by_axis_W_per_m_K": {"a": 13, "b": 14, "c": 12}, "isotopically_pure_conductivity_W_per_m_K": 13, "conductivity_in_100_nm_grains_W_per_m_K": 7.1, "conductivity_by_axis_within_one_100_nm_grain_W_per_m_K": {"a": 6.5, "b": 8.2, "c": 6.5}, "frequency_below_which_heat_is_carried_in_100_nm_grains_cm-1": {"50%": 103, "90%": 280}, "percent_of_heat_by_the_lowest_three_branches_in_100_nm_grains": 72, "lattice_thermal_diffusivity_mm2_per_s": 3.6, "isochoric_heat_capacity_MJ_per_m3_K": 3.55, "heat_carriers": {"median_free_path_nm": 77, "median_speed_km_per_s": 3.9, "median_lifetime_ps": 17, "percent_of_heat_capacity_that_carries_half_the_heat": 0.43}, "frequency_below_which_heat_is_carried_cm-1": {"50%": 75, "90%": 200}, "percent_of_heat_by_frequency_cm-1": {"0 to 50": 31, "50 to 100": 38, "100 to 150": 17, "150 to 200": 4, "200 to 250": 3, "250 to 300": 3, "over 300": 4}, "percent_of_heat_by_branch": {"1": 25, "2": 39, "3": 21, "4": 1, "5": 1, "6": 1, "7 to 42": 12}, "modes_that_carry_the_most_heat": [{"branch": 2, "at": "q = (1/9, 0, 0)", "equivalent_wavevectors": 2, "frequency_cm-1": 26, "speed_km_per_s": 4.2, "lifetime_ps": 200, "percent_of_heat": 3.6}, {"branch": 3, "at": "q = (1/9, 0, 0)", "equivalent_wavevectors": 2, "frequency_cm-1": 48, "speed_km_per_s": 7.5, "lifetime_ps": 62, "percent_of_heat": 3.6}, {"branch": 2, "at": "q = (0, 1/7, 0)", "equivalent_wavevectors": 2, "frequency_cm-1": 34, "speed_km_per_s": 4.3, "lifetime_ps": 130, "percent_of_heat": 3.5}, {"branch": 2, "at": "q = (0, 0, 1/5)", "equivalent_wavevectors": 2, "frequency_cm-1": 34, "speed_km_per_s": 4.2, "lifetime_ps": 130, "percent_of_heat": 3.3}, {"branch": 1, "at": "q = (1/9, 1/7, 0)", "equivalent_wavevectors": 4, "frequency_cm-1": 42, "speed_km_per_s": 4.1, "lifetime_ps": 85, "percent_of_heat": 3.2}, {"branch": 1, "at": "q = (0, 0, 1/5)", "equivalent_wavevectors": 2, "frequency_cm-1": 33, "speed_km_per_s": 4.1, "lifetime_ps": 120, "percent_of_heat": 3.0}, {"branch": 2, "at": "q = (1/9, 1/7, 1/5)", "equivalent_wavevectors": 8, "frequency_cm-1": 55, "speed_km_per_s": 4.2, "lifetime_ps": 42, "percent_of_heat": 3.0}, {"branch": 2, "at": "q = (1/9, 1/7, 0)", "equivalent_wavevectors": 4, "frequency_cm-1": 43, "speed_km_per_s": 4.2, "lifetime_ps": 66, "percent_of_heat": 2.7}], "heat_capacity_weighted_anharmonic_linewidth_percent_of_frequency": 2.7, "cubic_forces_at_classical_thermal_displacements_percent_of_harmonic": 24, "four_phonon_percent_of_heat_carrying_phonons_scattering": 8, "tunnelling_percent_of_conductivity": 5}, "structure": {"cell": {"a": 5.93, "b": 6.087, "c": 8.394}, "sites": [["Ni", "4c", 0.25, 0.25, 0.25], ["Sc", "4a", 0, 0, 0], ["Ga", "4e", 0, 0.25, 0.6269], ["O", "8h", 0, 0.0063, 0.2493], ["O", "8i", 0.2421, 0.25, 0.0017]], "relaxed_in": "r²SCAN+U (U = 2.4 eV on Ni)", "starting_structure": "a calculated one from the Alexandria database"}, "ground_state": {"method": "r²SCAN+U", "program": "dft", "energy_above_hull_meV_per_atom": 29, "magnetic_order": "antiferromagnetic"}, "notes_on_the_results": {"notes": ["The conductivity would be 8% higher without four-phonon scattering, and unchanged in the relaxation-time approximation.", "Our own correction for the longest sound waves, which phono3py's mesh samples poorly, gives 16% of the conductivity.", "The grains' walls are taken to scatter every phonon. The conductivity in grains includes 0.66 W/(m K) of tunnelling, which was calculated again with the walls' scattering added to the modes' widths. The values by axis within one grain include tunnelling.", "Tunnelling isn't calculated again for the mean values without four-phonon scattering and with one isotope of each element, but is held at 0.66 W/(m K).", "By the fitted force constants, the lowest optical mode at Γ is 145 cm⁻¹, with 56% of its kinetic energy on Sc and 25% on Ni; and the lowest mode of the waves that double the cell, at q = (1/2, 0, 1/2), is 105 cm⁻¹, with 31% of its kinetic energy on Sc, 26% on Ga, 24% on O (15% on O1) and 18% on Ni. A mode can be low because its atoms are heavy, so these shares needn't show which atom is held most loosely.", "A separate calculation of its harmonic spectrum, by frozen waves, found no imaginary mode at its own wavevectors."]}, "run_times": {"this_property": ["Drawing of randomly displaced supercells: 2 s on 4 vCPUs (AMD EPYC).", "r²SCAN+U single point, 54 runs (spin-polarised): from 18 s (112 atoms, 2 k-points) to 86 s (140 atoms, 4 k-points) on 16 vCPUs (AMD EPYC), summing to 34 min.", "PBEsol+U single point (28 atoms, 36 k-points, spin-polarised): 16 s on 4 vCPUs (AMD EPYC).", "PBEsol+U single point (28 atoms, 144 k-points, spin-polarised): 16 s on 16 vCPUs (AMD EPYC).", "PBEsol+U relaxation (28 atoms, 36 k-points, spin-polarised, 5 steps): 12 s on 16 vCPUs (AMD EPYC).", "PBEsol+U single point with band energies, 2 runs (28 atoms, 144 k-points, spin-polarised): 20 s (bands at 8 k-points) and 30 s (bands at 72 k-points) on 16 vCPUs (AMD EPYC).", "PBEsol+U DFPT permittivity and Born charges with their ground state (28 atoms, 72 k-points, further k-points of its own for the field's response, spin-polarised): 2.2 min on 16 vCPUs (AMD EPYC).", "phono3py and FourPhonon, phonon Boltzmann transport with three-phonon scattering and randomly sampled four-phonon processes, after a fit of force constants to given forces (14 atoms, 630 three-phonon q-points): 11 min on 16 vCPUs (AMD EPYC).", "Together these used 13 vCPU-hours."]}}